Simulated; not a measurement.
{"formula": "CsEuMgTe3", "space_group": "Cmcm", "property": "Bader charges", "method": {"name": "r²SCAN+rVV10, with Bader's analysis of the density", "program": "our DFT code", "known_error": "In our tests on over 100 crystals, our DFT code's and VASP's mean charges of an element differed by 0.01 e in the median, and by about 0.3 e at most, in perchlorates, where our DFT code's match a calculation with all the electrons."}, "notes": ["Sites are numbered by element in the order of the structure's list, and are given only where an element's atoms differ by 0.05 e or more.", "A Bader charge is not an oxidation state: in a salt it's usually smaller, and in an alloy it also counts how the atoms share the space.", "Our own script averages the atoms' charges, and gives any maximum of the density on a bond between two like atoms of a non-metal or metalloid to those atoms.", "Electrons between the atoms, as in an electride, count as an atom's unless the density has a maximum there.", "The values leave out spin–orbit coupling.", "The remaining notes are on the crystal's structure and ground state.", "r²SCAN puts Eu's filled 4f levels too high, which narrows the gap of a compound of divalent Eu or closes it, and its volume can be 5% too small."], "caution": "The crystal's structure or ground state is in some doubt; see the notes after the results.", "structure": {"cell": {"a": 4.626, "b": 16.459, "c": 12.15}, "sites": [["Cs", "4c", 0, 0.2574, 0.25], ["Eu", "4a", 0, 0, 0], ["Mg", "4c", 0, 0.5387, 0.25], ["Te", "4c", 0, 0.9407, 0.25], ["Te", "8f", 0, 0.3736, 0.5549]], "relaxed_in": "r²SCAN+rVV10", "starting_structure": "a calculated one, made by putting other elements into a structure from the Materials Project or the Crystallography Open Database and relaxing it with the learned potential PET-OMat"}, "values": {"mean_charges_e": {"Cs": 0.79, "Eu": 1.54, "Mg": 1.59, "Te": -1.31}, "charges_of_unlike_sites_e": {"Te1": -1.44, "Te2": -1.24}, "mean_basin_volumes_Å3": {"Cs": 40.3, "Eu": 20.4, "Mg": 7.3, "Te": 54.4}}, "ground_state": {"method": "r²SCAN+rVV10", "program": "our DFT code", "energy_above_hull_meV_per_atom": 59, "magnetic_order": "antiferromagnetic", "kind_of_order_is_decided_in_this_method": false}, "notes_on_the_results": {"notes": ["The remaining notes are on the crystal's structure and ground state.", "The magnetic order is undecided, since the lowest states are too close to rank with confidence.", "r²SCAN+rVV10 can choose the wrong magnetic order in a metal."]}, "run_times": {"this_property": ["Our DFT code, r²SCAN+rVV10 single point with Bader charges (24 atoms, 96 k-points, spin-polarised): 6.0 min on 16 vCPUs (Intel Xeon)."]}}